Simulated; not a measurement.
{"formula": "Ba8ZnN2", "space_group": "C2/m", "property": "magnetic ground state among collinear orders", "method": {"name": "r²SCAN+rVV10", "program": "dft", "known_error": "On metals with no moment on V to Ni or in an f shell in our tests, it told rightly whether a magnet has a net moment or is an antiferromagnet in 4 of 7, gave moments to 7 of 18 that have no magnetic order, and made weak magnets' moments several times too large. Its competing phases and elements may have used any of our builds. Put on one zero, their energies agreed within 0.13 meV per atom in nine of ten, but about one magnetic run in fifty ended in another state."}, "notes": ["The moments are spins alone, and a site's is that within a sphere whose radius is about 0.4 of its atom's shortest bond.", "r²SCAN+rVV10 can give a metal moments that are too large, or that the real one lacks, and can choose the wrong order."], "caution": "Some of these results are doubtful; see the notes after them.", "values": {"magnetic_order": "antiferromagnetic", "kind_of_order_is_decided_in_this_method": true, "net_moment_μB_per_formula_unit": 0.0, "site_moments_μB": {"Zn": [0.14, -0.14]}, "list_of_orders": [{"order": "the ground state's order (spins opposed in all of the Zn–Zn pairs at 7.39 Å and none at 9.14 Å)", "energy_meV_per_magnetic_atom": -107}, {"order": "spins opposed in none of the Zn–Zn pairs at 7.39 Å and half at 9.14 Å (0.4 μB on Zn)", "energy_meV_per_magnetic_atom": -19.4}, {"order": "spins opposed in all of the Zn–Zn pairs at 7.39 Å and half at 9.14 Å", "energy_meV_per_magnetic_atom": -16.8}, {"order": "spins opposed in none of the Zn–Zn pairs at 7.39 Å and all at 9.14 Å (0.3 μB on Zn)", "energy_meV_per_magnetic_atom": -13.1}, {"order": "parallel spins (0.4 μB on Zn)", "energy_meV_per_magnetic_atom": 0}]}, "structure": {"cell": {"a": 14.442, "b": 10.966, "c": 7.287, "beta": 93.08}, "sites": [["Ba", "4i", 0.1897, 0, 0.2915], ["Ba", "4i", 0.3674, 0, 0.746], ["Ba", "8j", 0.1216, 0.185, 0.7398], ["Zn", "2a", 0, 0, 0], ["N", "4i", 0.2047, 0, 0.6337]], "relaxed_in": "r²SCAN+rVV10", "starting_structure": "a calculated one from the Alexandria database"}, "ground_state": {"method": "r²SCAN+rVV10", "program": "dft", "energy_above_hull_meV_per_atom": 73}, "notes_on_the_results": {"notes": ["By their coarse meshes of k-points, the list's energies can be several meV off.", "The crystal's relaxation moved far from the starting structure.", "Spins are opposed in all of the Zn–Zn pairs at 7.29 Å and in none at 9.07 Å. The spins form alternating (001) layers, 7.3 Å apart.", "This is the lowest state found from seven collinear starts. The list's distances and energies, per Zn, are from rougher runs with fewer k-points, on the structure relaxed from parallel spins. With the two compared states relaxed and with the full k-points, this state lies 122 meV per Zn below parallel spins. The list leaves out the state without moments, which lies at +153."]}}